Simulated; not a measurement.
{"material": "Pt(111) on C(111) (diamond structure)", "family": "metal films on covalent crystals", "design": {"metal": "Pt(111)", "substrate": "diamond(111)"}, "interface": "Pt(111) on C(111) (diamond structure)", "metal_structure": "fcc", "model": "A clean film on a clean face, at 0 K. It is strained to a common cell with at least six of its atoms to a layer, and never to a smaller one or a multiple of that, even where the two lattices match, so it usually meets the face at many different sites. The work of adhesion is the work to part them, or twice the metal's surface energy if that is less. The contact angle follows from it by the Young–Dupré equation.", "method": "r²SCAN+rVV10 with PAW at 450 eV, in the DFT code. The learned potential PET-MAD searched for the face's reconstruction and the film's placing, and DFT relaxed the lowest that it found, with the ceramic's lower half held and the film's outer layers rigid. There is no dipole correction. The ceramic's surface energy is for a slab 32 Å thick, with four times the layers of the one under the film and all its atoms free, by r²SCAN+rVV10, with its own PAW datasets and a smooth cutoff centred on 450 eV, with a dipole correction and 0.05 eV of smearing. A slab half as thick gives the same within 1%. Each material's crystal, the ceramic's surface energy, the metal's and an insulator's band edges were calculated once beforehand, and aren't among this design's timed runs. The crystals and edges are from the DFT code, and a surface energy whose method isn't given above is from the DFT code.", "check_against_measurements": {"summary": "This method failed its check. The work of adhesion was compared with published wetting, mostly read at second hand. Nearly all is of liquid drops, whose works were divided by 0.78, the median ratio of the liquids' measured tensions to the calculated surface energies. On 27 pairs, changes were 0.65 J/m² off, where 0.45 was allowed and predicting none gives 0.61, and the values were 0.7 J/m² too high on average, perhaps because the measured faces were oxidised. Changes of metal on one crystal were 0.44 off, against 0.70, and changes of crystal 0.92, against 0.36. The angle was not scored, and the height and the barrier are unchecked. Only six of the listed crystals were compared, and no film of Sb, Bi or a compound.", "properties": {}}, "caution": "Some of these results are doubtful; see the notes after them.", "work_of_adhesion_J_per_m2": 2.08, "work_to_part_J_per_m2": 2.08, "work_to_part_before_sides_relax_J_per_m2": 3.28, "work_to_part_by_PET_MAD_J_per_m2": 1.33, "given_back_as_sides_relax_J_per_m2": {"film": 0.31, "ceramic": 0.89}, "contact_angle_degrees": 91, "metal_surface_energy_J_per_m2": 2.1, "ceramic_surface_energy_mean_of_both_faces_J_per_m2": 4.15, "first_layer_above_highest_ceramic_atom_angstrom": 1.98, "first_layer_to_nearest_ceramic_atom": {"Pt–C": {"least_angstrom": 2.09, "mean_angstrom": 2.31, "film_atoms": 10, "film_atoms_near_the_least": 8, "near_means_within_angstrom": 0.35}}, "in_the_top_angstrom_of_a_cell_of_the_bare_face": "4 C", "area_angstrom2": 65.8, "film_principal_strains": [0.0466, -0.0581], "angle_as_laid_between_film_shortest_in_plane_bond_and_face_shortest_repeat_degrees": 17.5, "k_mesh": [4, 3, 1], "electron_barrier_with_HSE06_edges_eV": 3.84, "ceramic_HSE06_gap_on_its_mesh_eV": 5.34, "barrier_range_over_the_middle_atoms_eV": 0.32, "barrier_definition": "The bulk's HSE06 conduction edge, lined up on the electrostatic potential at the slab's middle atoms, less the slab's r²SCAN+rVV10 Fermi level. The range is the span of those atoms' line-ups. That span is between single sites of a thin, relaxed slab, and isn't the mean's error. In 173 test designs the innermost atoms alone moved the mean by at most about 0.25 eV.", "bulk_HSE06_and_r2SCAN_edges_seconds_on_16_CPUs": 7, "structure_relaxed_by_PET_MAD": {"cell_angstrom": [[3.774, 6.537, 0.0], [-6.29, 6.537, 0.0], [0.0, 0.0, 27.225]], "elements": ["C", "C", "C", "C", "C", "C", "C", "C", "C", "C", "C", "C", "C", "C", "C", "C", "C", "C", "C", "C", "C", "C", "C", "C", "C", "C", "C", "C", "C", "C", "C", "C", "C", "C", "C", "C", "C", "C", "C", "C", "C", "C", "C", "C", "C", "C", "C", "C", "C", "C", "C", "C", "C", "C", "C", "C", "C", "C", "C", "C", "C", "C", "C", "C", "C", "C", "C", "C", "C", "C", "C", "C", "C", "C", "C", "C", "C", "C", "C", "C", "C", "C", "C", "C", "C", "C", "C", "C", "C", "C", "C", "C", "C", "C", "C", "C", "Pt", "Pt", "Pt", "Pt", "Pt", "Pt", "Pt", "Pt", "Pt", "Pt", "Pt", "Pt", "Pt", "Pt", "Pt", "Pt", "Pt", "Pt", "Pt", "Pt", "Pt", "Pt", "Pt", "Pt", "Pt", "Pt", "Pt", "Pt", "Pt", "Pt", "Pt", "Pt", "Pt", "Pt", "Pt", "Pt", "Pt", "Pt", "Pt", "Pt"], "positions_angstrom": [[0.572, 5.48, 5.502], [1.83, 7.659, 5.502], [-0.686, 3.302, 5.502], [-3.202, 7.659, 5.502], [-1.944, 9.838, 5.502], [-4.46, 5.48, 5.502], [-3.106, 11.962, 6.195], [-5.622, 7.604, 6.195], [-4.364, 9.783, 6.195], [-0.59, 7.604, 6.195], [-3.106, 3.247, 6.195], [-1.848, 5.425, 6.195], [-0.653, 4.736, 5.5], [0.605, 6.915, 5.5], [-1.911, 2.557, 5.5], [-4.427, 6.915, 5.5], [-3.169, 9.094, 5.5], [-1.911, 11.272, 5.5], [1.758, 4.796, 6.2], [3.016, 6.975, 6.2], [0.5, 2.618, 6.2], [-2.016, 6.975, 6.2], [-0.758, 9.154, 6.2], [-3.274, 4.796, 6.2], [-1.32, 5.12, 7.734], [-0.063, 7.299, 7.734], [-2.578, 2.941, 7.734], [-5.094, 7.299, 7.734], [-3.836, 9.478, 7.734], [-2.578, 11.657, 7.734], [1.295, 5.063, 7.754], [2.553, 7.242, 7.754], [0.037, 2.884, 7.754], [-2.479, 7.242, 7.754], [-1.221, 9.421, 7.754], [-3.737, 5.063, 7.754], [-2.516, 4.358, 8.259], [-1.258, 6.537, 8.259], [-0.0, 8.715, 8.259], [0.0, 0.0, 8.259], [1.258, 2.179, 8.259], [2.516, 4.358, 8.259], [-0.0, 4.358, 8.259], [1.258, 6.537, 8.259], [-1.258, 2.179, 8.259], [-3.774, 6.537, 8.259], [-2.516, 8.715, 8.259], [-1.258, 10.894, 8.259], [-2.518, 4.361, 9.911], [-1.263, 6.541, 9.907], [-0.004, 8.716, 9.913], [-0.002, -0.0, 9.906], [1.254, 2.182, 9.91], [2.515, 4.358, 9.906], [-0.005, 4.363, 9.741], [1.25, 6.542, 9.735], [-1.268, 2.183, 9.741], [-3.782, 6.544, 9.744], [-2.525, 8.72, 9.746], [-1.26, 10.894, 9.746], [0.05, 5.785, 10.308], [1.304, 7.961, 10.316], [-1.207, 3.603, 10.311], [-3.732, 7.966, 10.329], [-2.463, 10.139, 10.323], [-4.976, 5.775, 10.311], [2.468, 5.836, 10.331], [-0.048, 1.48, 10.336], [1.214, 3.659, 10.342], [-1.309, 8.016, 10.348], [-0.04, 10.191, 10.355], [-2.565, 5.844, 10.338], [-0.61, 6.103, 12.645], [0.7, 8.232, 12.789], [-1.832, 3.956, 12.65], [-4.367, 8.368, 12.808], [-3.038, 10.528, 12.781], [-5.622, 6.187, 12.572], [1.99, 6.115, 11.825], [-0.537, 1.764, 11.844], [0.749, 3.946, 11.834], [-1.788, 8.289, 11.844], [-0.508, 10.449, 11.859], [-3.061, 6.125, 11.855], [-1.9, 5.42, 12.58], [-0.711, 7.616, 12.771], [-3.156, 3.239, 12.8], [-5.69, 7.646, 12.644], [-4.449, 9.908, 12.792], [-3.136, 12.04, 12.644], [0.552, 5.493, 11.821], [1.79, 7.663, 11.823], [-0.696, 3.306, 11.84], [-3.243, 7.696, 11.858], [-1.964, 9.854, 11.84], [-4.461, 5.482, 11.846], [-4.902, 10.875, 14.76], [-5.119, 13.809, 14.73], [-7.75, 14.337, 14.775], [-3.146, 15.628, 15.036], [-5.883, 16.348, 14.891], [-2.266, 10.359, 14.788], [-3.692, 18.256, 14.549], [-6.298, 18.875, 15.088], [-2.571, 12.999, 14.538], [-0.358, 14.879, 14.901], [-3.671, 9.894, 17.213], [-4.154, 12.507, 16.94], [-6.767, 13.143, 17.098], [-2.022, 14.424, 17.176], [-4.69, 15.098, 17.236], [-7.323, 15.77, 17.153], [-2.496, 17.105, 17.182], [-5.123, 17.736, 17.197], [-1.568, 11.818, 17.202], [-5.614, 20.376, 17.2], [-2.569, 8.757, 19.458], [-3.072, 11.371, 19.458], [-5.714, 12.025, 19.458], [-0.934, 13.332, 19.458], [-3.575, 13.986, 19.458], [-6.217, 14.64, 19.458], [-1.437, 15.947, 19.458], [-4.078, 16.6, 19.458], [-6.72, 17.254, 19.458], [-4.582, 19.215, 19.458], [-4.666, 10.935, 21.724], [-5.169, 13.55, 21.724], [-7.81, 14.204, 21.724], [-3.03, 15.511, 21.724], [-5.672, 16.165, 21.724], [-2.024, 10.282, 21.724], [-3.533, 18.126, 21.724], [-6.175, 18.779, 21.724], [-2.527, 12.896, 21.724], [-0.388, 14.857, 21.724]]}, "structure_relaxed_by_DFT": {"cell_angstrom": [[3.774, 6.537, 0.0], [-6.29, 6.537, 0.0], [0.0, 0.0, 27.225]], "elements": ["C", "C", "C", "C", "C", "C", "C", "C", "C", "C", "C", "C", "C", "C", "C", "C", "C", "C", "C", "C", "C", "C", "C", "C", "C", "C", "C", "C", "C", "C", "C", "C", "C", "C", "C", "C", "C", "C", "C", "C", "C", "C", "C", "C", "C", "C", "C", "C", "C", "C", "C", "C", "C", "C", "C", "C", "C", "C", "C", "C", "C", "C", "C", "C", "C", "C", "C", "C", "C", "C", "C", "C", "C", "C", "C", "C", "C", "C", "C", "C", "C", "C", "C", "C", "C", "C", "C", "C", "C", "C", "C", "C", "C", "C", "C", "C", "Pt", "Pt", "Pt", "Pt", "Pt", "Pt", "Pt", "Pt", "Pt", "Pt", "Pt", "Pt", "Pt", "Pt", "Pt", "Pt", "Pt", "Pt", "Pt", "Pt", "Pt", "Pt", "Pt", "Pt", "Pt", "Pt", "Pt", "Pt", "Pt", "Pt", "Pt", "Pt", "Pt", "Pt", "Pt", "Pt", "Pt", "Pt", "Pt", "Pt"], "positions_angstrom": [[0.572, 5.48, 5.502], [1.83, 7.659, 5.502], [-0.686, 3.302, 5.502], [-3.202, 7.659, 5.502], [-1.944, 9.838, 5.502], [-4.46, 5.48, 5.502], [-3.106, 11.962, 6.195], [-5.622, 7.604, 6.195], [-4.364, 9.783, 6.195], [-0.59, 7.604, 6.195], [-3.106, 3.247, 6.195], [-1.848, 5.425, 6.195], [-0.653, 4.736, 5.5], [0.605, 6.915, 5.5], [-1.911, 2.557, 5.5], [-4.427, 6.915, 5.5], [-3.169, 9.094, 5.5], [-1.911, 11.272, 5.5], [1.758, 4.796, 6.2], [3.016, 6.975, 6.2], [0.5, 2.618, 6.2], [-2.016, 6.975, 6.2], [-0.758, 9.154, 6.2], [-3.274, 4.796, 6.2], [-1.32, 5.12, 7.734], [-0.063, 7.299, 7.734], [-2.578, 2.941, 7.734], [-5.094, 7.299, 7.734], [-3.836, 9.478, 7.734], [-2.578, 11.657, 7.734], [1.295, 5.063, 7.754], [2.553, 7.242, 7.754], [0.037, 2.884, 7.754], [-2.479, 7.242, 7.754], [-1.221, 9.421, 7.754], [-3.737, 5.063, 7.754], [-2.516, 4.358, 8.259], [-1.258, 6.537, 8.259], [0.0, 8.715, 8.259], [0.0, 0.0, 8.259], [1.258, 2.179, 8.259], [2.516, 4.358, 8.259], [0.0, 4.358, 8.259], [1.258, 6.537, 8.259], [-1.258, 2.179, 8.259], [-3.774, 6.537, 8.259], [-2.516, 8.715, 8.259], [-1.258, 10.894, 8.259], [-2.517, 4.36, 9.91], [-1.261, 6.541, 9.905], [-0.003, 8.715, 9.908], [-0.002, -0.0, 9.903], [1.254, 2.182, 9.906], [2.517, 4.358, 9.902], [-0.006, 4.362, 9.736], [1.249, 6.542, 9.731], [-1.268, 2.184, 9.737], [-3.783, 6.545, 9.743], [-2.527, 8.721, 9.742], [-1.26, 10.894, 9.743], [0.052, 5.784, 10.309], [1.304, 7.96, 10.314], [-1.204, 3.601, 10.314], [-3.733, 7.966, 10.329], [-2.462, 10.139, 10.322], [-4.975, 5.774, 10.312], [2.466, 5.836, 10.332], [-0.051, 1.482, 10.338], [1.214, 3.66, 10.341], [-1.312, 8.018, 10.346], [-0.041, 10.189, 10.355], [-2.566, 5.846, 10.341], [-0.605, 6.105, 12.642], [0.704, 8.229, 12.78], [-1.827, 3.958, 12.652], [-4.366, 8.364, 12.803], [-3.029, 10.524, 12.772], [-5.615, 6.178, 12.554], [1.996, 6.112, 11.82], [-0.534, 1.758, 11.841], [0.755, 3.943, 11.83], [-1.787, 8.288, 11.84], [-0.5, 10.442, 11.86], [-3.056, 6.124, 11.856], [-1.895, 5.42, 12.58], [-0.712, 7.621, 12.76], [-3.147, 3.236, 12.791], [-5.69, 7.635, 12.653], [-4.445, 9.908, 12.791], [-3.133, 12.037, 12.642], [0.556, 5.491, 11.816], [1.794, 7.66, 11.817], [-0.691, 3.305, 11.836], [-3.243, 7.696, 11.856], [-1.958, 9.852, 11.836], [-4.452, 5.475, 11.846], [-4.894, 10.835, 14.703], [-5.13, 13.808, 14.673], [-7.745, 14.357, 14.734], [-3.164, 15.649, 15.035], [-5.855, 16.356, 14.87], [-2.258, 10.365, 14.747], [-3.685, 18.289, 14.535], [-6.306, 18.856, 15.103], [-2.574, 13.024, 14.5], [-0.356, 14.85, 14.878], [-3.658, 9.887, 17.173], [-4.142, 12.495, 16.872], [-6.754, 13.13, 17.046], [-2.012, 14.409, 17.128], [-4.691, 15.081, 17.192], [-7.31, 15.773, 17.12], [-2.475, 17.105, 17.143], [-5.094, 17.72, 17.172], [-1.58, 11.814, 17.161], [-5.589, 20.367, 17.161], [-2.541, 8.742, 19.401], [-3.044, 11.356, 19.401], [-5.686, 12.01, 19.401], [-0.906, 13.317, 19.401], [-3.548, 13.971, 19.401], [-6.189, 14.624, 19.401], [-1.409, 15.932, 19.401], [-4.051, 16.585, 19.401], [-6.693, 17.239, 19.401], [-4.554, 19.2, 19.401], [-4.638, 10.92, 21.667], [-5.141, 13.535, 21.667], [-7.783, 14.189, 21.667], [-3.003, 15.496, 21.667], [-5.644, 16.15, 21.667], [-1.996, 10.267, 21.667], [-3.506, 18.111, 21.667], [-6.148, 18.764, 21.667], [-2.499, 12.881, 21.667], [-0.361, 14.842, 21.667]]}, "notes_on_the_results": {"warnings": ["The ceramic's top, from which the height is taken, is at its highest C, and 0.25 Å above the bare face's. Of the atoms in its outer 1 Å, 6 of 24 C have risen by 0.20 to 0.25 Å. The rest have kept their heights within 0.1 Å.", "The film lies on a thinner slab than the surface energy is for, and wasn't tried on a thicker one."]}, "run_times": ["search of a film's placings with PET-MAD (136 atoms): 82 s on 16 vCPUs (AMD EPYC).", "r²SCAN+rVV10 relaxation of a slab, 5 runs (40 to 136 atoms): 62 to 235 s each on 16 vCPUs (AMD EPYC).", "r²SCAN+rVV10 levels of a slab (136 atoms): 73 s on 16 vCPUs (AMD EPYC)."]}